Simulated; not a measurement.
{"formula": "MoN2", "space_group": "P6_3/mmc", "property": "infrared spectrum", "method": {"name": "r²SCAN, from the harmonic vibrations at Γ and the Born charges", "program": "dft", "known_error": "In our tests of r²SCAN on 200 measured infrared and Raman lines of 41 crystals, half of the frequencies were within 1.6% and nine in ten within 7%, soft ones worst, but no intensity was compared with a measurement."}, "notes": ["Only a few kinds of bond are examined in naming a mode's motion, so it may also stretch others.", "The lines are at their harmonic, transverse frequencies. Stability away from Γ wasn't calculated. Intensities are areas, averaged over directions and for a mole of the formula as it's written. A relative one has the largest as 100, and is null where symmetry forbids the line. Brackets give the direction of the field that is absorbed. Only the main shares of the kinetic energy are given.", "The remaining notes are on the crystal's structure and ground state.", "The gap in r²SCAN is typically 20 to 30% too narrow, by our tests."], "structure": {"cell": {"a": 2.912, "c": 7.715}, "sites": [["Mo", "2c", "1/3", "2/3", 0.25], ["N", "4e", 0, 0, 0.0893]], "relaxed_in": "r²SCAN", "starting_structure": "a calculated one from the Open Quantum Materials Database"}, "values": {"infrared_active_lines": 2, "strongest_line_cm-1": 772, "its_intensity_km_per_mol": 18.2, "total_intensity_km_per_mol": 32.1, "highest_polar_longitudinal_frequency_cm-1": 774, "lines": [{"frequency_cm-1": 160, "symmetry": "E2g", "relative_intensity": null, "raman_active": true, "kinetic_energy": "Mo 89%"}, {"frequency_cm-1": 362, "symmetry": "B1g", "relative_intensity": null, "raman_active": false, "kinetic_energy": "Mo 99%"}, {"frequency_cm-1": 478, "symmetry": "E2u", "relative_intensity": null, "raman_active": false, "kinetic_energy": "N 100%", "motion": "shifts N₂ groups"}, {"frequency_cm-1": 561, "symmetry": "E1u (⊥ c)", "relative_intensity": 77, "raman_active": false, "kinetic_energy": "N 77%, Mo 23%", "motion": "shifts N₂ groups"}, {"frequency_cm-1": 617, "symmetry": "E1g", "relative_intensity": null, "raman_active": true, "kinetic_energy": "N 100%", "motion": "turns N₂ groups"}, {"frequency_cm-1": 669, "symmetry": "E2g", "relative_intensity": null, "raman_active": true, "kinetic_energy": "N 89%", "motion": "turns N₂ groups"}, {"frequency_cm-1": 706, "symmetry": "B2u", "relative_intensity": null, "raman_active": false, "kinetic_energy": "N 100%", "motion": "shifts N₂ groups"}, {"frequency_cm-1": 772, "symmetry": "A2u (∥ c)", "relative_intensity": 100, "raman_active": false, "kinetic_energy": "N 77%, Mo 23%", "motion": "shifts N₂ groups"}, {"frequency_cm-1": 1121, "symmetry": "B1g", "relative_intensity": null, "raman_active": false, "kinetic_energy": "N 99%", "motion": "stretches N–N"}, {"frequency_cm-1": 1124, "symmetry": "A1g", "relative_intensity": null, "raman_active": true, "kinetic_energy": "N 100%", "motion": "stretches N–N"}]}, "ground_state": {"method": "r²SCAN", "program": "dft", "energy_above_hull_meV_per_atom": 32, "magnetic_order": "none"}, "notes_on_the_results": {"notes": ["By symmetry, the optical modes are A1g + E1g + 2E2g, seen in Raman spectra alone; A2u + E1u, seen in infrared spectra alone; and 2B1g + B2u + E2u, seen in neither.", "The Born charges, as means over directions and each element's atoms, are 0.05 for Mo and −0.03 for N. A line's dipole needn't follow from the mean Born charges, since their principal values run from −0.64 to 0.39 for Mo and from −0.20 to 0.32 for N."]}, "run_times": {"this_property": ["r²SCAN DFPT Γ-point phonons, permittivity and Born charges with their ground state (6 atoms, 484 k-points, further k-points of its own for the field's response): 13 s on 16 vCPUs (AMD EPYC)."]}}